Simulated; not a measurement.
{"formula": "Ca2MgSn2", "space_group": "P4/mbm", "property": "plasma frequency and Fermi velocity", "method": {"name": "r²SCAN", "program": "The DFT code and BoltzTraP2 26.3.1", "known_error": "In our tests on 28 metals, its plasma frequencies missed the measured ones by 13% in the median and were mostly too high, most of all in the magnets Fe and FeSn, at 1.7 and 2.6 times the measured."}, "notes": ["BoltzTraP2 interpolated the bands from 195 irreducible k-points. The sums over the Fermi surface are at 300 K, without spin–orbit coupling. The plasma frequency is Drude's, unscreened. All electrons are taken to have one mean free path λ, which isn't calculated. Correlations that make electrons heavier are left out.", "These are the figures of the magnetic order that is given, and can change much with that order."], "caution": "The crystal's structure or ground state is in some doubt; see the notes after the results.", "structure": {"cell": {"a": 7.71, "c": 4.813}, "sites": [["Ca", "4g", 0.1681, 0.6681, 0], ["Mg", "2b", 0, 0, 0.5], ["Sn", "4h", 0.3661, 0.8661, 0.5]], "relaxed_in": "r²SCAN", "starting_structure": "a calculated one from the Alexandria database"}, "values": {"plasma_frequency_eV": 2.61, "rms_fermi_velocity_1e5_m_per_s": 4.8, "resistivity_times_mean_free_path_1e-16_ohm_m2": 38.7, "lowest_plasma_frequency_eV": 2.42, "highest_plasma_frequency_eV": 2.7, "resistivity_times_mean_free_path_along_best_axis_1e-16_ohm_m2": 34.9, "resistivity_times_mean_free_path_along_worst_axis_1e-16_ohm_m2": 40.8, "spin_polarisation_of_current_percent": 17}, "ground_state": {"method": "r²SCAN", "program": "dft", "energy_above_hull_meV_per_atom": 82, "magnetic_order": "ferromagnetic"}, "notes_on_the_results": {"notes": ["The plasma frequency is 2.70 eV in the ab plane and 2.42 along c, with a root mean square of 2.61.", "The resistivity times λ is 40.8 × 10⁻¹⁶ Ω m² in the ab plane and 34.9 along c, with a harmonic mean of 38.7.", "The mean plasma frequency is 1.99 eV for the majority spin and 1.68 eV for the minority spin, which add in squares. In these sums the two spins have 0.21 and 0.11 states per eV and atom, with root-mean-square velocities of 4.55 and 5.25 × 10⁵ m/s. With one relaxation time, the current's spin polarisation is 17%, in favour of the majority spin.", "The remaining notes are on the crystal's structure and ground state.", "DFT often gives a metal weak moments that the real one lacks, so this one's may not be real."]}, "run_times": {"this_property": ["r²SCAN single point with band energies, 5 runs (10 atoms, 300 k-points, spin-polarised): from 12 s (bands at 36 k-points) to 30 s (bands at 320 k-points) on 16 vCPUs (AMD EPYC), summing to 1.8 min.", "BoltzTraP2, band interpolation and Boltzmann transport, 3 runs (10 atoms): from 6 s (10 bands, 36 irreducible k-points) to 7 s (12 bands, 195 irreducible k-points) on 4 vCPUs (AMD EPYC), summing to 19 s.", "Together these used 31 vCPU-minutes."]}}